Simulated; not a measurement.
{"formula": "C7H7NO3", "space_group": "P-1", "property": "orbital make-up of the electronic states", "method": {"name": "r²SCAN+rVV10, with Löwdin's projections of the states", "program": "our DFT code", "known_error": "In our tests on 61 crystals, our DFT code and VASP agreed within 0.05 eV on a centre and 1 point on a share nine times in ten, but another choice of orbitals often changes a share by 10 to 60% of itself, and typically moves a centre by 0.1 eV, or by 0.3 for an early metal's d and 0.7 for a metal's p."}, "notes": ["Our DFT code projects the states on free atoms' orbitals, made orthogonal by Löwdin's method, and our own script averages over energy, so counts and shares are approximate.", "A shell's centre is the mean energy of the middle 80% of its filled states, over all its element's atoms, and its marks are the means around their 10% and 90% points. Its count includes its share of the bonds, so a formally empty shell has one too.", "Energies are from the valence-band top, and states are counted down to −12 eV. A shell may have gaps between its marks, so its centre is a mean and needn't be a level. Weight in a distant band can pull a mark far out, and the centre too.", "The shares of the highest filled and the lowest empty state are means over any states that are degenerate with them. Those within 0.3 eV can differ, since a flatter band nearby can outweigh that state.", "The rest of the states lies in shells that aren't named, such as most elements' outer s, or in no orbital, as between the atoms.", "The remaining notes are on the crystal's structure and ground state.", "In a crystal of molecules, the gap in r²SCAN+rVV10 was typically 35 to 45% narrower than by G₀W₀ in our tests."], "caution": "Some of these results are doubtful; see the notes after them.", "values": {"filled_shells": {"C 2p": {"electrons_per_atom": 2.6, "centre_eV": -4.98, "lower_mark_eV": -9.3, "upper_mark_eV": -0.6}, "H 1s": {"electrons_per_atom": 0.7, "centre_eV": -5.96, "lower_mark_eV": -10.2, "upper_mark_eV": -2.3}, "O 2p": {"electrons_per_atom": 4.5, "centre_eV": -3.59, "lower_mark_eV": -7.3, "upper_mark_eV": -0.6}, "N 2p": {"electrons_per_atom": 3.5, "centre_eV": -5.84, "lower_mark_eV": -10.0, "upper_mark_eV": -1.0}}, "shares_within_0.3_eV_of_the_valence_band_top_percent": {"C 2p": 71, "O 2p": 25, "H 1s": 1, "N 2p": 1, "the rest": 1}, "shares_within_0.3_eV_of_the_conduction_band_bottom_percent": {"C 2p": 61, "O 2p": 25, "N 2p": 10, "H 1s": 1, "the rest": 3}, "shares_of_the_highest_filled_state_percent": {"C 2p": 82, "O 2p": 16, "N 2p": 1, "the rest": 1}, "shares_of_the_lowest_empty_state_percent": {"C 2p": 60, "O 2p": 24, "N 2p": 12, "H 1s": 1, "the rest": 4}}, "structure": {"cell": {"a": 5.519, "b": 7.731, "c": 8.357, "alpha": 73.56, "beta": 82.41, "gamma": 89.11}, "sites": [["C", "2i", 0.0059, 0.2063, 0.2441], ["C", "2i", 0.0521, 0.5026, 0.7662], ["C", "2i", 0.0936, 0.3514, 0.2924], ["C", "2i", 0.1009, 0.0241, 0.2761], ["C", "2i", 0.1925, 0.7309, 0.8448], ["C", "2i", 0.3386, 0.8169, 0.9312], ["C", "2i", 0.4107, 0.8319, 0.3873], ["H", "2i", 0.043, 0.3662, 0.7574], ["H", "2i", 0.2457, 0.3506, 0.3612], ["H", "2i", 0.2873, 0.7281, 0.4738], ["H", "2i", 0.2968, 0.9581, 0.9233], ["H", "2i", 0.3454, 0.4694, 0.909], ["H", "2i", 0.4572, 0.7999, 0.2682], ["H", "2i", 0.4259, 0.1522, 0.5585], ["O", "2i", 0.0169, 0.9021, 0.2332], ["O", "2i", 0.2961, 0.0052, 0.3592], ["O", "2i", 0.5, 0.7394, 0.0119], ["N", "2i", 0.222, 0.5544, 0.8471]], "relaxed_in": "r²SCAN+rVV10", "starting_structure": "a measured one from the Crystallography Open Database"}, "ground_state": {"method": "r²SCAN+rVV10", "program": "our DFT code", "energy_above_hull_meV_per_atom": 243, "magnetic_order": "none"}, "notes_on_the_results": {"notes": ["What a shell has below the lowest energy that is counted, as in the 2s bands of N, O and F, is left out, so its count can be short. That limit may run through a band here, so the marks and centres of H 1s and N 2p may depend on it.", "The remaining notes are on the crystal's structure and ground state.", "Its volume ends 5% smaller than in the measured structure from which it began. The calculation leaves out thermal and zero-point expansion."]}, "run_times": {"this_property": ["Our DFT code, r²SCAN+rVV10 single point with density of states (36 atoms, 80 k-points, 560-point k-mesh for the density of states): 60 s on 16 vCPUs (AMD EPYC)."]}}